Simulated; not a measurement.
{"formula": "Ba2Ag(BO3)2", "space_group": "C2/m", "property": "magnetic ground state among collinear orders", "method": {"name": "r²SCAN", "program": "dft", "known_error": "On insulators without a U in our tests, it told rightly whether a magnet has a net moment or is an antiferromagnet in 124 of 135, missed measured ordered moments by 0.4 μB on average, and gave an order to 9 of 22 that really have none. Its competing phases and elements may have used any of our builds. Put on one zero, their energies agreed within 0.13 meV per atom in nine of ten, but about one magnetic run in fifty ended in another state."}, "notes": ["The moments are spins alone, and a site's is that within a sphere whose radius is about 0.4 of its atom's shortest bond.", "A label such as O2 counts that element's sites, in the structure's order."], "caution": "Some of these results are doubtful; see the notes after them.", "values": {"magnetic_order": "antiferromagnetic", "kind_of_order_is_decided_in_this_method": true, "net_moment_μB_per_formula_unit": 0.0, "site_moments_μB": {"Ag": [0.31, -0.31], "O2": [0.06, -0.06]}, "list_of_orders": [{"order": "the ground state's order (spins opposed in all of the Ag–Ag pairs at 5.17 Å and none at 6.36 Å)", "energy_meV_per_magnetic_atom": -25}, {"order": "spins opposed in all of the Ag–Ag pairs at 5.17 Å and all at 6.36 Å", "energy_meV_per_magnetic_atom": -25}, {"order": "parallel spins (0.1 μB on Ag)", "energy_meV_per_magnetic_atom": 0}]}, "structure": {"cell": {"a": 10.589, "b": 5.175, "c": 6.362, "beta": 115.42}, "sites": [["Ag", "2a", 0, 0, 0], ["Ba", "4i", 0.1963, 0, 0.7003], ["B", "4i", 0.481, 0, 0.2366], ["O", "4i", 0.3405, 0, 0.1606], ["O", "8j", 0.0594, 0.2729, 0.2813]], "relaxed_in": "r²SCAN", "starting_structure": "a calculated one from the Open Quantum Materials Database"}, "ground_state": {"method": "r²SCAN", "program": "dft", "energy_above_hull_meV_per_atom": 0}, "notes_on_the_results": {"notes": ["By their coarse meshes of k-points, the list's energies can be several meV off.", "Spins are opposed in all of the Ag–Ag pairs at 5.17 Å and in half at 5.89 Å. The spins form alternating (110) layers, 4.6 Å apart.", "This is the lowest state found from 11 collinear starts. The list's distances and energies, per Ag, are from rougher runs with fewer k-points, on the structure relaxed from parallel spins. With the two compared states relaxed and with the full k-points, this state lies 33 meV per Ag below parallel spins. In the list, the state at 0 is a metal.", "Without a U, the gap in r²SCAN of a compound with moments on an open d shell can be several times too narrow."]}}